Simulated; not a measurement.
{"material": "amorphous Ge₅₀S₅₀", "family": "selector and phase-change alloys", "design": {"base": "Ge", "second": "S", "second_percent": 50, "third": null, "third_percent": 0, "fourth": null, "fourth_percent": 0}, "nominal_atomic_percent": {"Ge": 50.0, "S": 50.0}, "method": "One cell of this glass, which learned potentials quenched from the melt and DFT then relaxed. One cell's values scatter about the glass's. The melts were cooled under a load, which was chosen to bring six trial glasses near their measured densities. So fast a quench leaves more disorder than a real glass has, and the composition may really crystallise or unmix. VASP then calculated the cells in r²SCAN+rVV10 at one k-point, without spin. A learned potential proposes how the ions follow a strain or a field, and directions in which it slides are pinned. That can leave one cell's modulus a fifth too high. The moduli are Voigt's averages, an upper bound. Neighbours are counted within 0.4 Å of the sum of their covalent radii but not across four-membered rings, and their means are over the atoms. The mean bond length averages each kind of bond's median. The formation energy is from the elements' crystals and molecules, with no correction. The electrons' responses are plain r²SCAN's. The spectrum is of independent electrons on a finer mesh, with the empty bands raised by HSE06's shift. Tauc's line is fitted where α is 100,000 to 400,000 per cm. The index is at 1550 nm, from that spectrum alone. The index leaves out the defects' absorption, below the Tauc gap or under 0.25 eV in r²SCAN. A nearly gapless cell's index can be a fifth from the others'.", "check_against_measurements": {"summary": "Against measurements on chalcogenide films and glasses, this method's mean error, and its root-mean-square error in a change, were: density 3% low and 4% (32 cases, and 1 with no value); Young's modulus 14% low and 20% (32 cases); index 7% high and 11% (18 cases); dielectric constant κ 4% high and 24% (8 cases, and 2 with no value); Tauc gap 22% low and 29% (27 cases). Over amorphous materials of all sorts, they were 1% high and 2% for 50 bond lengths, and 1% high and 13% for 53 coordination numbers. Between like materials the Tauc gap did no better than predicting no change. There were too few cases to judge dielectric constant κ. No formation energy or thermal conductivity was compared.", "properties": {"density": {"bar": "met", "least_change_taken_as_resolved": "10%"}, "Young's modulus": {"bar": "missed, with an error in a change of 20%, against a bar of 13% and 44% for predicting no change", "least_change_taken_as_resolved": "22%"}, "refractive index": {"bar": "missed, with an error in a change of 11%, against a bar of 3.5% and 22% for predicting no change", "least_change_taken_as_resolved": "13%"}, "mean bond length": {"bar": "missed, with an error in a change of 2.7% among films, against a bar of 2% and 22% for predicting no change", "least_change_taken_as_resolved": "4%"}, "mean coordination number": {"bar": "missed, with an error in a change of 13% (15% among films), against a bar of 10% and 69% for predicting no change", "least_change_taken_as_resolved": "17%"}}, "failed": {"Tauc gap, between like materials": "an error in a change of 29%, against a bar of 9% and 24% for predicting no change"}}, "atoms_in_the_cell": {"Ge": 50, "S": 50}, "density_g_per_cm3": 3.656, "youngs_modulus_gpa": 37.587, "mean_coordination": 2.96, "mean_bond_length_angstrom": 2.365, "formation_energy_ev_per_atom": -0.158, "bulk_modulus_gpa": 28.066, "shear_modulus_gpa": 14.719, "failures": [], "structure_from_the_learned_potential": {"cubic_cell_side_angstrom": 13.331, "positions_angstrom": {"Ge": [[1.853, 12.144, 4.103], [7.507, 4.813, 3.026], [5.858, 10.315, 11.379], [9.987, 9.825, 12.454], [5.082, 3.878, 3.747], [10.223, 7.05, 7.097], [2.228, 13.322, 12.165], [11.637, 7.575, 10.532], [9.959, 9.706, 2.117], [5.235, 0.382, 4.916], [9.458, 0.9, 9.559], [2.231, 4.647, 11.128], [11.585, 1.341, 0.122], [11.507, 4.11, 10.16], [3.355, 7.248, 8.443], [0.778, 1.781, 13.315], [12.064, 11.646, 1.815], [7.555, 0.429, 1.701], [4.811, 7.054, 1.429], [2.811, 9.54, 3.353], [8.126, 7.916, 2.796], [12.643, 4.034, 7.938], [11.467, 0.268, 8.224], [3.103, 7.464, 4.828], [10.298, 5.951, 0.343], [12.811, 5.385, 3.915], [8.514, 11.911, 9.442], [1.304, 10.089, 10.97], [12.757, 0.865, 4.101], [9.595, 3.45, 3.251], [10.567, 11.773, 6.76], [0.084, 7.279, 2.359], [10.228, 10.137, 4.784], [0.263, 8.881, 5.944], [6.339, 6.219, 7.026], [6.049, 10.436, 1.634], [7.971, 3.895, 10.193], [11.359, 4.991, 5.988], [10.471, 2.215, 11.441], [5.679, 4.821, 10.369], [1.444, 0.039, 9.728], [3.401, 2.651, 5.813], [9.889, 1.362, 1.969], [5.398, 8.161, 9.814], [7.287, 11.405, 6.348], [1.295, 7.516, 13.32], [1.69, 1.695, 7.652], [1.863, 3.545, 1.479], [5.735, 3.212, 0.054], [4.641, 12.461, 12.655]], "S": [[5.894, 8.699, 3.088], [2.048, 11.183, 9.189], [0.75, 2.89, 11.342], [10.687, 13.035, 3.28], [8.732, 13.064, 6.213], [12.702, 1.825, 7.124], [4.069, 2.819, 1.748], [6.417, 9.106, 13.248], [10.023, 10.526, 8.6], [1.113, 3.76, 3.587], [0.13, 12.468, 5.546], [10.055, 3.208, 5.431], [11.308, 7.824, 1.511], [12.22, 7.223, 8.424], [11.378, 8.208, 5.308], [1.521, 3.962, 8.307], [2.414, 5.363, 0.161], [3.066, 8.606, 1.167], [0.677, 13.133, 2.259], [5.429, 11.529, 5.094], [6.525, 11.54, 8.448], [8.158, 6.447, 4.502], [9.61, 5.109, 9.315], [9.551, 7.825, 11.323], [7.91, 6.211, 1.202], [8.717, 3.405, 12.265], [8.05, 11.211, 11.521], [2.353, 8.179, 11.156], [0.468, 9.27, 3.511], [1.502, 11.291, 12.844], [5.505, 6.633, 11.584], [3.183, 0.891, 4.177], [1.219, 6.688, 5.812], [4.64, 7.915, 6.458], [12.49, 5.73, 11.534], [7.844, 11.593, 2.254], [12.379, 9.575, 11.228], [3.834, 5.897, 3.353], [11.369, 12.479, 13.12], [4.431, 3.177, 11.371], [6.737, 1.434, 3.562], [6.38, 0.826, 13.086], [7.683, 2.081, 8.936], [4.365, 11.844, 1.527], [7.243, 7.596, 8.633], [11.307, 4.455, 2.164], [8.196, 9.494, 5.661], [5.249, 1.544, 6.766], [4.589, 5.069, 8.432], [12.554, 13.073, 10.099]]}}, "structure_relaxed_by_dft": {"cubic_cell_side_angstrom": 13.347, "positions_angstrom": {"Ge": [[1.953, 12.245, 4.019], [7.535, 4.806, 2.939], [5.847, 10.374, 11.365], [9.982, 9.909, 12.515], [5.092, 3.958, 3.703], [10.13, 7.065, 7.095], [2.207, 0.016, 12.178], [11.641, 7.571, 10.579], [10.065, 9.636, 1.939], [5.233, 0.437, 4.892], [9.466, 0.886, 9.505], [2.338, 4.731, 11.217], [11.573, 1.312, 0.106], [11.526, 4.056, 10.163], [3.403, 7.191, 8.542], [0.782, 1.799, 13.29], [12.075, 11.646, 1.859], [7.537, 0.372, 1.635], [4.787, 7.116, 1.475], [2.703, 9.49, 3.447], [8.135, 7.948, 2.715], [12.636, 4.03, 7.933], [11.536, 0.293, 8.215], [3.049, 7.433, 4.927], [10.254, 5.994, 0.117], [12.719, 5.255, 3.885], [8.547, 11.905, 9.446], [1.338, 10.077, 10.953], [12.741, 0.861, 4.069], [9.591, 3.369, 3.263], [10.671, 11.748, 6.778], [0.062, 7.141, 2.4], [10.26, 10.19, 4.718], [0.107, 8.839, 5.982], [6.444, 6.349, 7.07], [5.972, 10.46, 1.635], [7.997, 3.875, 10.272], [11.274, 4.984, 6.002], [10.502, 2.138, 11.415], [5.74, 4.823, 10.415], [1.492, 0.06, 9.743], [3.676, 2.884, 5.913], [9.851, 1.308, 1.932], [5.417, 8.159, 9.874], [7.311, 11.436, 6.334], [1.223, 7.531, 0.065], [1.807, 1.861, 7.707], [1.858, 3.513, 1.501], [5.733, 3.198, 0.113], [4.575, 12.493, 12.703]], "S": [[5.872, 8.73, 3.102], [1.947, 11.209, 9.132], [0.861, 2.951, 11.335], [10.659, 13.008, 3.277], [8.788, 13.077, 6.258], [12.83, 1.832, 7.095], [4.06, 2.804, 1.79], [6.272, 9.126, 13.249], [10.07, 10.509, 8.66], [1.15, 3.729, 3.636], [0.157, 12.441, 5.435], [9.959, 3.167, 5.467], [11.356, 7.749, 1.394], [12.125, 7.259, 8.431], [11.278, 8.124, 5.251], [1.5, 4.13, 8.264], [2.378, 5.357, 0.203], [2.999, 8.664, 1.266], [0.651, 13.154, 2.209], [5.406, 11.591, 5.108], [6.546, 11.532, 8.448], [8.109, 6.452, 4.428], [9.63, 5.081, 9.352], [9.579, 7.746, 11.529], [7.882, 6.237, 1.118], [8.764, 3.333, 12.314], [8.076, 11.189, 11.535], [2.418, 8.192, 11.13], [0.37, 9.153, 3.52], [1.537, 11.295, 12.827], [5.596, 6.63, 11.64], [3.162, 1.069, 4.362], [1.17, 6.686, 5.941], [4.626, 7.939, 6.508], [12.516, 5.702, 11.518], [7.852, 11.558, 2.122], [12.409, 9.554, 11.309], [3.828, 5.93, 3.377], [11.377, 12.449, 13.159], [4.48, 3.183, 11.416], [6.736, 1.411, 3.481], [6.363, 0.793, 13.049], [7.638, 2.071, 9.025], [4.327, 11.925, 1.581], [7.303, 7.725, 8.705], [11.334, 4.35, 2.204], [8.201, 9.532, 5.602], [5.524, 1.679, 6.674], [4.74, 5.031, 8.431], [12.593, 13.246, 10.145]]}}, "run_times": ["melt and quench on a learned NEP in LAMMPS, and an anneal on PET-MAD-S 1.6, 6 runs (100 atoms): 1,408 to 1,662 s each on 4 vCPUs (AMD EPYC).", "r²SCAN+rVV10 relaxation in VASP, 6 runs (100 atoms): 354 to 883 s each on 16 vCPUs (AMD EPYC, Intel Xeon).", "r²SCAN response to a field in VASP, 3 runs (100 atoms): 868 to 2,452 s each on 16 vCPUs (AMD EPYC, Intel Xeon).", "r²SCAN+rVV10 force constants in VASP, 3 runs (100 atoms): 383 to 588 s each on 16 vCPUs (AMD EPYC, Intel Xeon).", "r²SCAN+rVV10 elastic constants in VASP, 6 runs (100 atoms): 597 to 1,212 s each on 16 vCPUs (AMD EPYC, Intel Xeon).", "HSE06 levels in VASP, 4 runs (100 atoms): 102 to 167 s each on 16 vCPUs (AMD EPYC, Intel Xeon).", "r²SCAN optical spectrum in VASP, 4 runs (100 atoms): 361 to 754 s each on 16 vCPUs (AMD EPYC, Intel Xeon).", "r²SCAN response to a field in VASP, with no result: 4,516 s on 16 vCPUs (Intel Xeon)."]}